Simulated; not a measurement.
{"formula": "PrZn3P3", "space_group": "P6_3/mmc", "property": "Seebeck coefficient against doping and temperature", "of": {"carriers": "holes"}, "method": {"name": "Boltzmann equation at a constant relaxation time, on HSE06's bands without spin–orbit coupling", "program": "Our DFT code and BoltzTraP2 26.3.1", "known_error": "In our tests on five undoped semimetals at 300 K, it had the wrong sign in two, and missed the measured coefficients by 8 to 79 μV/K, while it gave another, Fe₂VAl, a false gap of about 1 eV. In later tests with our DFT code on ScAs and WSi₂, whose bands overlap by over 1 eV, it had the right signs, and missed their small coefficients by up to 7 μV/K. In our tests on 16 doped crystals with gaps under 1 eV in r²SCAN, it missed 66 measured coefficients by 20 μV/K in the median, and nine in ten by under 70. Those tests were with spin–orbit coupling. Our tests had bands that were fitted to HSE06's levels at fewer k-points. Our checks add no k-points between the lines that a note describes, so a value can occasionally be off by several times what they show, above all where many bands cross near an edge, as in a supercell."}, "notes": ["Each mass is that of one parabolic band with as many holes and the same conductivity or Seebeck coefficient. Those are of the holes alone, and count the undoped crystal's own among them.", "The values without an axis are for grains of all orientations side by side.", "While one sign of carrier conducts, the coefficient depends on how the relaxation time changes with energy, and not on its length. The second set of values has scattering in proportion to the density of states, which in doped crystals missed measurements by more, nearly always falling short, and sometimes had the wrong sign.", "The highest power factor is sought among the dopings of 10¹⁷ to 10²¹ per cm³ that give the coefficient the carriers' own sign, and leave the Fermi level within 0.5 eV of the gap.", "Doping only moves the Fermi level in the static crystal's bands, which is crude at 10²¹ per cm³. Phonon drag and polarons are left out, and whether the crystal can be so doped or so heated isn't calculated.", "The remaining notes are on the crystal's structure and ground state.", "Pr is calculated as trivalent, with its 4f electrons held in the core, so their moment and levels are left out. Its PAW file is pslibrary's, regenerated with an added f projector that was set by agreement with VASP."], "caution": "Some of these results are doubtful; see the notes after them.", "structure": {"cell": {"a": 4.032, "c": 20.11}, "sites": [["Pr", "2a", 0, 0, 0], ["Zn", "2c", "1/3", "2/3", 0.25], ["Zn", "4f", "1/3", "2/3", 0.6308], ["P", "2d", "1/3", "2/3", 0.75], ["P", "4f", "1/3", "2/3", 0.0895]], "relaxed_in": "r²SCAN", "starting_structure": "a measured one from the Crystallography Open Database"}, "values": {"net_doping_per_cm3": [1e+18, 1e+19, 1e+20, 1e+21], "seebeck_coefficient_microvolt_per_K": {"300 K": [446, 252, 83, 35], "600 K": [228, 328, 153, 62], "900 K": [null, 171, 206, 87]}, "seebeck_coefficient_with_scattering_by_density_of_states_microvolt_per_K": {"300 K": [404, 212, 49, 27], "600 K": [324, 279, 96, 32], "900 K": [116, 216, 137, 42]}, "seebeck_coefficient_by_axis_microvolt_per_K": {"a": {"300 K": [448, 254, 86, 38], "600 K": [214, 330, 155, 65], "900 K": [-56, 158, 209, 89]}, "c": {"300 K": [440, 246, null, null], "600 K": [null, null, null, null], "900 K": [null, null, null, null]}}, "conductivity_over_relaxation_time_1e18_per_ohm_m_s": {"300 K": [0.065, 0.65, 6.1, null], "600 K": [0.11, 0.59, 5.4, null], "900 K": [0.71, 0.86, 4.8, null]}, "conductivity_over_relaxation_time_by_axis_1e18_per_ohm_m_s": {"a": {"300 K": [0.075, 0.75, 7.3, 44], "600 K": [0.13, 0.7, 6.5, 44], "900 K": [0.89, 1.1, 5.8, 43]}, "c": {"300 K": [0.044, 0.43, null, null], "600 K": [null, null, null, null], "900 K": [null, null, null, null]}}, "undoped_seebeck_coefficient_microvolt_per_K": {"300 K": -44, "600 K": null, "900 K": null}, "undoped_seebeck_coefficient_with_scattering_by_density_of_states_microvolt_per_K": {"300 K": 268, "600 K": 164, "900 K": 96}, "undoped_seebeck_coefficient_by_axis_microvolt_per_K": {"a": {"300 K": -60, "600 K": -72, "900 K": -85}, "c": {"300 K": null, "600 K": null, "900 K": null}}, "undoped_conductivity_over_relaxation_time_1e18_per_ohm_m_s": {"300 K": 0.00039, "600 K": 0.091, "900 K": 0.71}, "undoped_conductivity_over_relaxation_time_by_axis_1e18_per_ohm_m_s": {"a": {"300 K": 0.00046, "600 K": 0.11, "900 K": 0.9}, "c": {"300 K": 0.00025, "600 K": 0.051, "900 K": null}}, "undoped_carriers_of_each_sign_per_cm3": {"300 K": 3000000000000000.0, "600 K": 7.6e+17, "900 K": 6.6e+18}, "fermi_level_below_the_valence_band_top_eV": {"300 K": [-0.07, 0.0, 0.11, 0.37], "600 K": [-0.18, -0.07, 0.08, 0.37], "900 K": [-0.19, -0.14, 0.04, 0.36]}, "conductivity_mass_in_electron_masses": {"300 K": [0.43, 0.44, 0.46, null], "600 K": [0.48, 0.48, 0.52, null], "900 K": [0.55, 0.55, 0.59, null]}, "seebeck_mass_in_electron_masses": {"300 K": [0.69, 0.69, 0.63, 1.2], "600 K": [0.67, 0.67, 0.68, 1.1], "900 K": [null, 0.72, 0.75, 1.0]}, "highest_power_factor_over_relaxation_time_1e10_W_per_m_K2_s": {"300 K": null, "600 K": null, "900 K": null}, "doping_at_that_power_factor_per_cm3": {"300 K": null, "600 K": null, "900 K": null}, "seebeck_coefficient_at_that_power_factor_microvolt_per_K": {"300 K": null, "600 K": null, "900 K": null}, "with_a_coefficient_of_at_least_100_microvolt_per_K": {"highest_power_factor_over_relaxation_time_1e10_W_per_m_K2_s": {"600 K": null}, "doping_at_that_power_factor_per_cm3": {"600 K": null}, "seebeck_coefficient_at_that_power_factor_microvolt_per_K": {"600 K": null}}, "gap_of_these_bands_eV": 0.46}, "ground_state": {"method": "r²SCAN", "program": "our DFT code", "energy_above_hull_meV_per_atom": 0, "magnetic_order_without_4f_moments": "none"}, "notes_on_the_results": {"notes": ["HSE06's levels were calculated at every k-point. A rough fit to them, from r²SCAN's bands, served only to choose the first of those k-points.", "The bands have a gap of 0.46 eV. The 4f electrons of Pr are held in the core. That leaves out their moments, which would scatter the carriers, and their levels, which may lie in the gap and trap them.", "These bands leave out spin–orbit coupling, which our DFT code can't give with the PAW files that we made to hold 4f in the core. It would change the coefficient wherever it splits or moves a band's edge. In VASP's r²SCAN, the bands have a gap of 0.12 eV with it, and a gap of 0.15 eV without.", "The sums count the calculated bands' states within 1.2 eV of the band edges, with BoltzTraP2's limit on the Fermi function's argument (fd._FD_XMAX) set to 60. For the second set, our script finds the mean squared velocity at each energy in bins of 0.005 meV, on up to eight randomly shifted k-meshes.", "BoltzTraP2 interpolated the bands from 260 k-points that symmetry leaves distinct, and misses further points near the edges by about 2 meV. The crystal's lattice planes lie up to 20.1 Å apart, so each k-point near a band edge was put on a line of 16 across the zone, at right angles to those planes. As a check, the sums were repeated with lines of half as many, and with a Fourier series that is smoother from one line to the next, each time with other random shifts. That changes the given tables of Seebeck coefficients and conductivities by 5% or less, with a coefficient's size taken as at least 86 μV/K and at most 500. Any that it changes by over 5%, or doesn't give, is null, as is an axis's coefficient wherever its conductivity is. So is any mass or power factor that rests on one, or itself changes by over 10%, or whose best doping isn't settled.", "The undoped crystal's own electrons and holes change the coefficient by 10 μV/K or more up to 10¹⁸ per cm³ at 600 K and up to 10¹⁹ at 900 K, and the second set's often at heavier doping and lower temperature too. Those values, of which some even have their sign reversed, hang on the gap, and on giving electrons and holes the same relaxation time.", "The undoped values hang on the gap, and the coefficient above all on the assumption that electrons and holes have the same relaxation time. At 300 K the two sets disagree even in its sign, so the bands alone don't settle it. At 300 K they hold only for a perfect crystal, since a real one's defects can outnumber so few carriers.", "The remaining notes are on the crystal's structure and ground state.", "In r²SCAN, a gap as narrow as this crystal's is often half the real one, or less."]}, "run_times": {"this_property": ["Our DFT code, r²SCAN single point with band energies, 4 runs (14 atoms, 98 k-points): from 13 s (bands at 5 k-points) to 29 s (bands at 43 k-points) on 4 vCPUs (Intel Xeon), summing to 79 s.", "Our DFT code, r²SCAN single point with band energies (14 atoms, 98 k-points, bands at 79 k-points): 13 s on 16 vCPUs (Intel Xeon).", "Gaussian-process model of a hybrid's correction to the bands, 4 runs: 1 s each on 4 vCPUs (AMD EPYC), summing to 4 s.", "Our DFT code, HSE06 single point with band energies, 5 runs (14 atoms, 25 k-points, light settings): from 1.7 min (bands at 20 k-points) to 27 min (bands at 152 k-points) on 16 vCPUs, summing to 54 min.", "BoltzTraP2, band interpolation and Boltzmann transport, 3 runs (14 atoms, 12 bands): from 9 s (148 irreducible k-points) to 25 s (260 irreducible k-points) on 4 vCPUs (AMD EPYC), summing to 58 s.", "Together these used 15 vCPU-hours."]}}